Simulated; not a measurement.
{"formula": "RbSm(CO3)2", "space_group": "C2/c", "property": "elastic stiffness", "method": {"name": "r²SCAN, from the stresses under strains of about 1% with the atoms relaxed, at 0 K", "program": "our DFT code", "known_error": "In our tests of r²SCAN on semiconductors and insulators without moments, the bulk modulus was typically 6% from the measured one (167 crystals), and the shear modulus 4%, mostly too high (57)."}, "notes": ["The constants are the independent ones, in Voigt's notation, with x along a and y in the plane of a and b.", "The first three moduli are a polycrystal's, as Hill's means of Reuss's and Voigt's bounds, and they give the sound speeds and the Debye temperature. The hydrostatic bulk modulus is a single crystal's, in the limit of zero pressure. The minimum conductivity is Cahill's estimate of what vibrations alone would carry in the same solid fully disordered, at high temperature, and isn't the crystal's.", "An elastically stable crystal can still have unstable vibrations.", "With 4f held in the core, any softening from those electrons' order or their response to a strain is left out. In our tests on 19 such crystals of trivalent lanthanides, eight of them elements, the bulk modulus was typically 4% from the measured one.", "The remaining notes are on the crystal's structure and ground state.", "Sm is calculated as trivalent, with its 4f electrons held in the core, so their moment and levels are left out. Its PAW file is pslibrary's, regenerated with an added f projector that was set by agreement with VASP.", "Sm's empty 4f level may really lie below the conduction band, and narrow the gap.", "The gap in r²SCAN is usually too narrow, unless a real 4f level lies inside it."], "caution": "Some of these results are doubtful; see the notes after them.", "values": {"bulk_modulus_GPa": 59.6, "shear_modulus_GPa": 24.6, "young_modulus_GPa": 64.9, "poisson_ratio": 0.32, "elastically_stable": true, "elastic_constants_GPa": {"C11": 103, "C12": 94.1, "C13": 28.0, "C22": 121, "C23": 17.6, "C33": 77.9, "C44": 14.2, "C55": 23.2, "C66": 69.3, "C15": 5.6, "C25": -4.1, "C35": 7.6, "C46": 1.6}, "density_g_per_cm3": 4.19, "hydrostatic_bulk_modulus_GPa": 54.5, "bulk_modulus_bounds_GPa": [54.5, 64.7], "shear_modulus_bounds_GPa": [17.0, 32.2], "universal_anisotropy_index": 4.7, "bulk_over_shear_modulus": 2.42, "young_moduli_along_x_y_z_GPa": [25.4, 31.7, 67.8], "linear_compressibilities_along_x_y_z_per_TPa": [3.21, 4.0, 11.1], "longitudinal_sound_speed_km_per_s": 4.69, "transverse_sound_speed_km_per_s": 2.42, "mean_sound_speed_km_per_s": 2.71, "debye_temperature_K": 334, "minimum_lattice_thermal_conductivity_W_per_m_K": 0.91}, "structure": {"cell": {"a": 8.803, "b": 9.589, "c": 7.154, "beta": 111.08}, "sites": [["Rb", "4e", 0, 0.1159, 0.25], ["Sm", "4e", 0, 0.5982, 0.25], ["C", "8f", 0.2279, 0.3786, 0.2531], ["O", "8f", 0.0865, 0.3829, 0.107], ["O", "8f", 0.1738, 0.2212, 0.73], ["O", "8f", 0.2407, 0.0212, 0.6198]], "relaxed_in": "r²SCAN", "starting_structure": "a calculated one from the Materials Project"}, "ground_state": {"method": "r²SCAN", "program": "our DFT code", "energy_above_hull_meV_per_atom": 0, "magnetic_order_without_4f_moments": "none"}, "notes_on_the_results": {"notes": ["The crystal is so anisotropic that its polycrystal's shear modulus, and what follows from that, is only a rough guide."]}, "run_times": {"this_property": ["Our DFT code, r²SCAN relaxation in a fixed cell for the elastic constants, 9 runs (20 atoms, 84 k-points): from 12 s (3 steps) to 31 s (7 steps) on 16 vCPUs (AMD EPYC), summing to 3.2 min."]}}